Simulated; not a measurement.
{"formula": "C10H14Cl2N4OZn", "space_group": "P-1", "property": "band gap", "method": {"name": "HSE06, without phonons or spin–orbit coupling, but for the values that name the coupling", "program": "dft", "known_error": "In our tests on crystals of molecules or rare-gas atoms, HSE06's gap was 2 to 4.6 eV narrower than our G₀W₀'s and 3.8 narrower than one measured band gap, though 0.3 above one edge of absorption."}, "notes": ["Coordinates of k are in the reciprocal axes of the conventional cell."], "values": {"band_gap_eV": 4.76, "gap_type": "direct", "valence_top_at": "zone-boundary point k = (0.5, 0, −0.5)", "conduction_bottom_at": "zone-boundary point k = (0.5, 0, −0.5)", "least_direct_gap_eV": 4.76, "band_gap_with_spin_orbit_eV": 4.76}, "structure": {"cell": {"a": 7.185, "b": 8.597, "c": 11.893, "alpha": 106.88, "beta": 102.27, "gamma": 101.28}, "sites": [["Zn", "2i", 0.1394, 0.3258, 0.3978], ["C", "2i", 0.0394, 0.744, 0.0446], ["C", "2i", 0.0721, 0.7881, 0.1704], ["C", "2i", 0.1409, 0.852, 0.9967], ["C", "2i", 0.2046, 0.9426, 0.2493], ["C", "2i", 0.2364, 0.9889, 0.3828], ["C", "2i", 0.2749, 0.0045, 0.0753], ["C", "2i", 0.2856, 0.3321, 0.6348], ["C", "2i", 0.3059, 0.0512, 0.2012], ["C", "2i", 0.3337, 0.5285, 0.8358], ["C", "2i", 0.4342, 0.2655, 0.8149], ["O", "2i", 0.3003, 0.1786, 0.5713], ["N", "2i", 0.2233, 0.4272, 0.577], ["N", "2i", 0.2321, 0.8696, 0.433], ["N", "2i", 0.2641, 0.1498, 0.443], ["N", "2i", 0.3334, 0.3647, 0.7561], ["H", "2i", -0.0061, 0.7045, 0.2081], ["H", "2i", 0.0658, 0.3745, 0.0175], ["H", "2i", 0.1143, 0.8184, 0.8984], ["H", "2i", 0.2288, 0.5453, 0.6297], ["H", "2i", 0.2291, 0.7507, 0.383], ["H", "2i", 0.2015, 0.5639, 0.8005], ["H", "2i", 0.2391, 0.8938, 0.5228], ["H", "2i", 0.3333, 0.5197, 0.9253], ["H", "2i", 0.3557, 0.0874, 0.0379], ["H", "2i", 0.3689, 0.2489, 0.8871], ["H", "2i", 0.412, 0.1689, 0.2626], ["H", "2i", 0.4146, 0.1413, 0.75], ["H", "2i", 0.4075, 0.67, 0.1453], ["H", "2i", 0.4656, 0.6267, 0.8463], ["Cl", "2i", 0.1851, 0.8188, 0.6886], ["Cl", "2i", 0.234, 0.4751, 0.2862]], "relaxed_in": "r²SCAN+rVV10", "starting_structure": "a measured one from the Crystallography Open Database"}, "ground_state": {"method": "r²SCAN+rVV10", "program": "dft", "energy_above_hull_meV_per_atom": 216, "band_gap_eV": 3.82, "magnetic_order": "none"}, "notes_on_the_results": {"notes": ["Spin–orbit coupling doesn't change the gap in r²SCAN on this structure, and so is taken not to change HSE06's."]}, "run_times": {"this_property": ["HSE06 single point with band energies (64 atoms, 12 k-points, bands at 7 k-points): 23 s on 32 vCPUs (Intel Xeon).", "r²SCAN single point, 2 runs (64 atoms): 12 s (18 k-points) and 37 s (72 k-points) on 16 vCPUs (Intel Xeon).", "r²SCAN single point with band energies, 2 runs (64 atoms, 18 k-points): 32 s (bands at 92 k-points) and 37 s (bands at 62 k-points) on 16 vCPUs.", "r²SCAN+SOC single point with band energies (64 atoms, 18 k-points, with a search for the band edges over many further k-points): 50 s on 16 vCPUs (Intel Xeon).", "Together these used 57 vCPU-minutes.", "Of these, the runs added for a study of the band edges with spin–orbit coupling (methods run: r²SCAN, r²SCAN+SOC) used 45 vCPU-minutes.", "A calculation may also rest on runs that weren't added for it."]}}